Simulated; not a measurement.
{"formula": "Cs5GaBr6", "space_group": "C2/m", "property": "effective masses", "method": {"name": "r²SCAN+rVV10 without spin–orbit coupling or phonons, as the bare bands' conductivity masses, averaged over each edge's carriers at 300 K", "program": "The DFT code and BoltzTraP2 26.3.1", "known_error": "We have no test on bands as narrow as its holes', whose masses depend strongly on the functional, and whose real carriers often hop as small polarons, while in our tests the electrons' masses of 12 semiconductors were 8% off HSE06's."}, "notes": ["A carrier's mass is the harmonic mean over directions.", "The distance to the next band is the least at one k-point, among the states within 0.1 eV of the edge.", "Coordinates of k are in the reciprocal axes of the conventional cell.", "The remaining notes are on the crystal's structure and ground state.", "The gap of a halide in r²SCAN+rVV10 is typically 25 to 35% too narrow, by our tests."], "values": {"electron_mass_mₑ": 2.0, "electron_masses_by_direction_mₑ": {"at 18° from a": 1.4, "along b": 1.9, "at 18° from the normal to the ab plane": 3.9}, "electron_density_of_states_mass_mₑ": 2.5, "effective_density_of_conduction_states_at_300_K_per_cm3": 9.9e+19, "conduction_bottom_at": "zone-boundary point k = (0, 0, 0.5)", "distance_to_the_next_conduction_band_eV": 0.16, "hole_mass_mₑ": 8.5, "hole_masses_by_direction_mₑ": {"at 3° from [10−1]": 4.2, "at 3° from [101]": 11, "along b": 44}, "hole_density_of_states_mass_mₑ": 10, "effective_density_of_valence_states_at_300_K_per_cm3": 8e+20, "valence_top_at": "zone-boundary point k = (0, 0, 0.5)", "distance_to_the_next_valence_band_eV": 0.74}, "structure": {"cell": {"a": 8.655, "b": 14.95, "c": 8.624, "beta": 109.61}, "sites": [["Cs", "2a", 0, 0, 0], ["Cs", "4g", 0, 0.3266, 0], ["Cs", "4h", 0, 0.1645, 0.5], ["Ga", "2d", 0, 0.5, 0.5], ["Br", "4i", 0.2739, 0, 0.7405], ["Br", "8j", 0.2304, 0.3461, 0.7324]], "relaxed_in": "r²SCAN+rVV10", "starting_structure": "a calculated one from the Alexandria database"}, "ground_state": {"method": "r²SCAN+rVV10", "program": "dft", "energy_above_hull_meV_per_atom": 103, "magnetic_order": "none"}, "run_times": {"this_property": ["r²SCAN+rVV10 single point with band energies, 5 runs (12 atoms, 3×3×3 k-mesh): from 15 s (bands at 39 k-points) to 44 s (bands at 320 k-points) on 16 vCPUs (Intel Xeon), summing to 2.4 min.", "BoltzTraP2, band interpolation and Boltzmann transport (12 atoms, 5 bands, 519 irreducible k-points): 6 s on 4 vCPUs (AMD EPYC).", "Together these used 39 vCPU-minutes."]}}